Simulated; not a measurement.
{"formula": "C4H5LiO2", "space_group": "C2/c", "property": "large polarons", "method": {"name": "r²SCAN+rVV10, by Fröhlich's model and Feynman's solution of it, from the band masses, the Born charges and the vibrations at Γ, with the response to a field in r²SCAN", "program": "dft", "known_error": "In our tests on six simple semiconductors and halides, the electrons' coupling lay within 20% of the value that follows from measurements in five (listed by Devreese, arXiv:cond-mat/0004497) and was half of it in CuCl (whose measured phonon we took from memory), and holes, edges of d or f bands and compounds of Pb, Bi or Po weren't tested."}, "notes": ["Masses are in electron masses, at the polar phonons' energy from each band edge, and α is the Fröhlich coupling. The model leaves out short-range forces, which can trap a carrier whatever its α.", "Here k is in the reciprocal vectors of the cell that is given.", "The remaining notes are on the crystal's structure and ground state.", "The gap in r²SCAN+rVV10 is typically 20 to 30% too narrow, by our tests."], "values": {"electron_frohlich_coupling": null, "electron_polaron_binding_meV": null, "electron_polaron_mass_m_e": null, "hole_frohlich_coupling": 3.07, "hole_polaron_binding_meV": 181, "hole_polaron_mass_m_e": 5.1, "mean_longitudinal_polar_phonon_meV": 57}, "structure": {"cell": {"a": 21.005, "b": 5.039, "c": 8.522, "beta": 104.27}, "sites": [["Li", "8f", 0.2459, 0.1477, 0.1474], ["H", "8f", 0.0055, 0.2856, 0.1081], ["H", "8f", 0.0564, 0.0002, 0.1263], ["H", "8f", 0.0678, 0.2726, 0.0041], ["H", "8f", 0.1079, 0.4445, 0.7551], ["H", "8f", 0.1359, -0.0057, 0.3925], ["C", "8f", 0.0557, 0.2162, 0.1173], ["C", "8f", 0.1025, 0.3406, 0.2569], ["C", "8f", 0.1386, 0.2088, 0.3841], ["C", "8f", 0.1839, 0.3442, 0.5214], ["O", "8f", 0.1966, 0.4125, 0.0088], ["O", "8f", 0.2082, 0.2066, 0.6466]], "relaxed_in": "r²SCAN+rVV10", "starting_structure": "a measured one from the Crystallography Open Database"}, "ground_state": {"method": "r²SCAN+rVV10", "program": "dft", "energy_above_hull_meV_per_atom": 129, "magnetic_order": "none"}, "notes_on_the_results": {"notes": ["ε∞ is 2.55 and ε₀ is 3.53, and 1/ε∞ − 1/ε₀, as a mean over directions, is 0.113. The longitudinal polar modes that screen most lie between 12 and 182 meV. One mean stands for them only roughly.", "Electrons, at the zone-boundary point k = (0.5, 0.5, 0): the conductivity mass is 7.6, and α uses ⟨√m⟩² = 11. Summed over the polar modes, α is 6.40, and with a mean phonon of 56 meV the length √(ħ/2mω) is 2.5 Å. The polaron is bound by 405 meV, and its mass is 100. With the band's anisotropy, the coupling adds to the polaron's mass, to first order, as α = 8.15 would in a round band. By direction and band, the masses run from about 2.4 to 65 or more, so one mass stands for them only roughly. The polaron's binding and mass are unsure, since so strongly coupled a carrier may well trap itself and hop, which a large polaron's model doesn't describe. Many carriers would lie further from the edge than the band was followed, so the conductivity mass and the polaron's mass are rough. None of these numbers for the electrons counts as a value, since in some directions their band turns back short of the energy at which its mass is fitted, so that the fitted masses jump from one direction to the next, and since in r²SCAN+rVV10 another valley at a point near k = (0.02, 0.26, −0.07), or a flat stretch of the band, lies within 0.05 eV of their edge, and the model leaves that out.", "Holes, at the zone-boundary point k = (1, 0, 0): the conductivity mass is 2.5, and α uses ⟨√m⟩² = 2.6. Summed over the polar modes, α is 3.07, and with a mean phonon of 57 meV the length √(ħ/2mω) is 5.1 Å. The polaron is bound by 181 meV, and its mass is 5.1. By direction and band, the masses run from about 1.6 to 5.3 or more, so one mass stands for them only roughly. So heavy a carrier, with so short a length, may really be a small polaron, which this model doesn't describe.", "Each band within 0.12 eV of an edge is calculated out to 0.4 Å⁻¹ from it, and interpolated smoothly between the calculated directions. The conductivity mass is from the carriers' mean squared speed in those bands, by Boltzmann's weights. Their kT is set to two fifths of the phonons' energy, so that a parabolic band's current would be carried at that energy.", "For the coupling and the range of masses, a band is taken as a parabola in each direction, which understates α and the polaron's mass where it flattens further out. Where it doesn't reach the phonons' energy, the parabola is fitted where it comes nearest to that, and is rough. In the coupling, a split-off band counts by its Boltzmann factor at 300 K, or is left out if it's over 0.04 eV away and flat in some direction. A polaron's mass is the conductivity mass times the factor that Feynman's whole solution gives for the ellipsoid that best fits its band.", "The remaining notes are on the crystal's structure and ground state.", "Its volume ends 8% smaller than in the measured structure from which it began. The calculation leaves out thermal and zero-point expansion."]}, "run_times": {"this_property": ["r²SCAN+rVV10 finite-difference Γ-point phonons with their ground state (48 atoms, 24 k-points): 12 min on 16 vCPUs (Intel Xeon).", "r²SCAN DFPT permittivity and Born charges with their ground state (48 atoms, 24 k-points, further k-points of its own for the field's response): 17 s on 16 vCPUs (Intel Xeon).", "r²SCAN+rVV10 single point with band energies, 4 runs (48 atoms, 24 k-points): from 10 s (bands at 15 k-points) to 28 s (bands at 105 k-points) on 16 vCPUs (Intel Xeon), summing to 76 s.", "Together these used 3.7 vCPU-hours."]}}